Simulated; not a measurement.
{"formula": "BaH2", "space_group": "Pnma", "property": "relaxed structure and ground state", "method": {"name": "r²SCAN+D4", "program": "dft", "in_general": "The crystal is relaxed with density functional theory in a plane-wave PAW code, using r²SCAN+D4, with spin. That is r²SCAN, a meta-GGA functional, with the D4 correction for dispersion forces. DFT starts from a learned potential's guess (PET-MAD or PET-OMat) where that lies near the starting structure, and from the starting structure too where the guess goes far. A few collinear magnetic orders are tried wherever a moment survives, and the relaxation keeps the starting symmetry unless such an order lowers it. All this is at 0 K, for perfectly ordered crystals, without zero-point energy, spin–orbit coupling or a Hubbard U. D4 adds an attraction between pairs of atoms, whose strength goes by their elements, their numbers of neighbours and their estimated charges, and a term for triples. For many elements the pairs' strength can change abruptly with the number of neighbours, which put steps of up to 40 meV per atom in the energies of their measured crystals as we scaled the cells. Such steps turned up with Be, Na, Mg, K, Ca, Cr, Mn, Fe, Co, Ni, Rb, Sr, Tc, Ru, Pd, In, Sn, Cs, Ba, Eu, Re, Os, Tl and Pb, though seldom with some of them. Smaller ones, of up to about 7 meV per atom, also turned up with some of the other elements, most often Mo and W."}, "notes": ["The dispersion term of r²SCAN+D4 can change abruptly with an atom's number of neighbours. As we scaled measured crystals' cells, this put steps of up to 10 meV per atom in the energies of some with Ba. We didn't check this crystal or its elements' references for such a step. One could make its cell and energy wrong."], "values": {"volume_Å3_per_atom": 18.18, "density_g_per_cm3": 4.24, "formation_energy_eV_per_atom": -0.683, "band_gap_eV": 3.26, "least_direct_gap_eV": 3.83, "magnetic_order": "none"}, "structure": {"cell": {"a": 6.754, "b": 4.133, "c": 7.817}, "sites": [["Ba", "4c", 0.2394, 0.25, 0.1132], ["H", "4c", 0.3534, 0.25, 0.429], ["H", "4c", 0.4718, 0.25, 0.8181]], "relaxed_in": "r²SCAN+D4", "starting_structure": "a measured one from the Crystallography Open Database", "before_relaxation": {"space_group": "Pnma", "cell": {"a": 6.792, "b": 4.168, "c": 7.858}, "sites": [["Ba", "4c", 0.2397, 0.25, 0.1114], ["H", "4c", 0.354, 0.25, 0.4135], ["H", "4c", 0.457, 0.25, 0.826]]}}, "measured": ["Measured at an unlisted temperature: a = 6.792 Å, b = 4.168 Å and c = 7.858 Å (Zeitschrift für Kristallographie 209, 458, 1994; COD 8103886). The relaxed volume is 1.9% smaller. In the measured cell, the relaxed fractional coordinates put every atom but H within 0.02 Å of its measured place, and every H within 0.13 Å. A measured place of H is often rough, above all where it was found with X-rays, which hardly see H and put it too near the atom that it is bonded to."], "notes_on_the_results": {"notes": ["Relaxed BaH₂: space group Pnma, 12 atoms in the primitive cell, 18.18 Å³ per atom, 4.24 g/cm³", "Neighbours: Ba has 9 H at 2.59 to 2.98 Å. H1 has 4 Ba (1 at 2.59, 2 at 2.60 and 1 at 2.63 Å). H2 has 5 Ba (1 at 2.79, 2 at 2.89 and 2 at 2.98 Å). The shortest Ba–Ba distance is 4.00 Å.", "Formation energy: −0.683 eV per atom, from bcc Ba (space group Im-3m) and H₂ molecules.", "Magnetism: no moments survive from a start with parallel spins.", "Band gap (r²SCAN+D4): 3.26 eV, indirect, from a point near k = (0.3, 0, 0) to a point near k = (0.4, 0.33, 0). The least direct gap is 3.83 eV, at a point near k = (0.4, 0.33, 0). Here k is in the reciprocal axes of the conventional cell."]}, "run_times": {"this_calculation": ["r²SCAN+D4 single point, 2 runs (12 atoms): 11 s (54 k-points, spin-polarised) and 13 s (200 k-points) on 4 vCPUs (Intel Xeon).", "r²SCAN+D4 relaxation (12 atoms, 54 k-points, 5 steps): 12 s on 4 vCPUs (Intel Xeon).", "r²SCAN+D4 single point with band energies (12 atoms, 54 k-points, bands at 85 k-points): 6 s on 16 vCPUs (Intel Xeon).", "r²SCAN+D4 single point with band energies, 2 runs (12 atoms, 54 k-points): 8 s (bands at 16 k-points) and 12 s (bands at 41 k-points) on 4 vCPUs (Intel Xeon).", "Together these used 5.3 vCPU-minutes."]}}